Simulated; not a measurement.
{"formula": "Sc3MnCo8", "space_group": "R3m", "property": "Bader charges", "method": {"name": "r²SCAN, with Bader's analysis of the density", "program": "our DFT code", "known_error": "In our tests on over 100 crystals, our DFT code's and VASP's mean charges of an element differed by 0.01 e in the median, and by about 0.3 e at most, in perchlorates, where our DFT code's match a calculation with all the electrons."}, "notes": ["Sites are numbered by element in the order of the structure's list, and are given only where an element's atoms differ by 0.05 e or more.", "A Bader charge is not an oxidation state: in a salt it's usually smaller, and in an alloy it also counts how the atoms share the space.", "Our own script averages the atoms' charges, and gives any maximum of the density on a bond between two like atoms of a non-metal or metalloid to those atoms.", "Electrons between the atoms, as in an electride, count as an atom's unless the density has a maximum there.", "The remaining notes are on the crystal's structure and ground state.", "r²SCAN puts the magnetic metals Cr, Fe and Co too low in energy beside many of their compounds, so one that has been made can seem unstable, most of all where that element is among its competing phases.", "r²SCAN can give a metal moments that are too large, or that the real one lacks, and can choose the wrong order."], "structure": {"cell": {"a": 4.836, "c": 23.727}, "sites": [["Sc", "3a", 0, 0, 0], ["Sc", "3a", 0, 0, 0.1282], ["Sc", "3a", 0, 0, 0.5071], ["Mn", "3a", 0, 0, 0.6284], ["Co", "3a", 0, 0, 0.3146], ["Co", "3a", 0, 0, 0.8158], ["Co", "9b", 0.1657, 0.8343, 0.9001], ["Co", "9b", 0.1679, 0.8321, 0.3977]], "relaxed_in": "r²SCAN", "starting_structure": "a calculated one from the Alexandria database"}, "values": {"mean_charges_e": {"Sc": 1.5, "Mn": 0.41, "Co": -0.61}, "charges_of_unlike_sites_e": {"Co1": -0.49, "Co2": -0.73, "Co3": -0.59, "Co4": -0.64}, "mean_basin_volumes_Å3": {"Sc": 10.5, "Mn": 13.4, "Co": 14.4}}, "ground_state": {"method": "r²SCAN", "program": "our DFT code", "energy_above_hull_meV_per_atom": 3, "magnetic_order": "ferromagnetic"}, "run_times": {"this_property": ["Our DFT code, r²SCAN single point with Bader charges (12 atoms, 500 k-points, spin-polarised): 64 s on 16 vCPUs (AMD EPYC)."]}}